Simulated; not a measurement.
{"formula": "KThF5", "space_group": "C2/c", "property": "electric field gradients and quadrupole couplings", "method": {"name": "r²SCAN", "program": "dft", "known_error": "In our tests on 74 crystals, 83 quadrupole couplings of various elements lay typically 10% from the measured ones, and within 25% four times in five, though small ones can be far off."}, "notes": ["The gradients are for atoms at rest. Vzz is the tensor's principal value of largest size. A coupling is the size of eQVzz/h, for the isotope's tabulated quadrupole moment Q (Stone, IAEA, INDC(NDS)-0833, 2021). A site's number counts its element's sites in the structure's order.", "Spin–orbit coupling is left out, which can move the gradients at and beside Th. In our tests it moved some heavy elements' by next to nothing, and Bi's in Bi₂Se₃ by over half.", "We haven't compared a gradient at Th with measurement, so the known error doesn't cover it.", "The remaining notes are on the crystal's structure and ground state.", "The gap of a halide in r²SCAN is typically 25 to 35% too narrow, by our tests.", "With spin–orbit coupling a gap in r²SCAN is usually too narrow, so it needn't be nearer the real one than the gap without."], "caution": "Some of these results are doubtful; see the notes after them.", "values": {"sites": {"K": {"Vzz_1e21_V_per_m2": -1.08, "asymmetry": 0.06, "Vzz_axis": "at 88° to its shortest bond (to F)", "isotope": "39K", "quadrupole_coupling_size_MHz": 1.57, "highest_NQR_line_MHz": 0.787}, "Th": {"Vzz_1e21_V_per_m2": -25.4, "asymmetry": 0.87, "isotope": "229Th", "quadrupole_coupling_size_MHz": 1908, "highest_NQR_line_MHz": 515}, "F1": {"Vzz_1e21_V_per_m2": 4.31, "asymmetry": 0.2}, "F2": {"Vzz_1e21_V_per_m2": -1.46, "asymmetry": 0.88}, "F3": {"Vzz_1e21_V_per_m2": 2.79, "asymmetry": 0.69}}}, "structure": {"cell": {"a": 4.555, "b": 16.804, "c": 6.051, "beta": 93.05}, "sites": [["K", "4e", 0, 0.1821, 0.25], ["Th", "4e", 0, 0.4211, 0.25], ["F", "4e", 0, 0.8847, 0.25], ["F", "8f", 0.0125, 0.3207, 0.0111], ["F", "8f", 0.2316, 0.4682, 0.5927]], "relaxed_in": "r²SCAN", "starting_structure": "a calculated one from the Alexandria database"}, "ground_state": {"method": "r²SCAN", "program": "dft", "energy_above_hull_meV_per_atom": 34, "magnetic_order": "none"}, "notes_on_the_results": {"notes": ["Where the asymmetry is near 1, Vzz's sign and axis say little."]}, "run_times": {"this_property": ["r²SCAN single point with electric field gradients (14 atoms, 162 k-points): 23 s on 4 vCPUs (Intel Xeon)."]}}